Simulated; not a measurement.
{"formula": "Ba2CeRuO6", "space_group": "Fm-3m", "property": "Mössbauer parameters", "of": {"nucleus": "99Ru"}, "method": {"name": "r²SCAN", "program": "dft", "known_error": "In our tests its isomer shifts missed 11 measured ones by 0.06 mm/s on average, of a range of 1.9."}, "notes": ["The parameters are for atoms at rest. Velocities are for the γ ray of 89.4 keV. The coupling is eQVzz, for the excited level's tabulated quadrupole moment Q of +231 mb (Stone, IAEA, INDC(NDS)-0833, 2021).", "The hyperfine field rests on the calculated magnetic order, leaves out its orbital and dipolar parts, which can be as large, and isn't given as a value. In our tests on two oxides, with parallel spins, it was 0.9 and 2.9 times the measured one.", "The isomer shift is against Ru metal, from the density at the nucleus by a straight line that is fitted to the measured shifts of 11 sites. Four of those are complex ions, which we calculated in salts of our own choice. We haven't compared this nucleus's calculated couplings with measured ones.", "Spin–orbit coupling is left out, which can move the gradients at and beside Ce. In our tests it moved some heavy elements' by next to nothing, and Bi's in Bi₂Se₃ by over half.", "The gradients are those of the magnetic state, whose order, uneven filling of the orbitals or slight distortion can give a site a gradient or an asymmetry that the structure's symmetry forbids.", "The gradient at Ru depends on how its open d shell is filled, which spin–orbit coupling, left out here, can change. In our tests on four salts of Fe with nearly degenerate d orbitals, the splittings were mostly 1.6 to 3 times too large.", "The remaining notes are on the crystal's structure and ground state.", "r²SCAN leaves the 4f electron of trivalent Ce at the Fermi level, which can make an insulator a metal. A partly filled 4f shell has several states in r²SCAN, and a calculation can end in one that is up to 0.1 eV per atom above the lowest.", "Without a U, r²SCAN can turn an insulating oxide or halide with moments into a metal.", "r²SCAN can give a metal moments that are too large, or that the real one lacks, and can choose the wrong order."], "caution": "The crystal's structure or ground state is in some doubt; see the notes after the results.", "values": {"sites": {"Ru": {"isomer_shift_mm_per_s": -0.2, "quadrupole_coupling_mm_per_s": -1.16, "Vzz_1e21_V_per_m2": -15.0, "asymmetry": 0, "Vzz_axis": "along ⟨111⟩", "contact_hyperfine_field_T": null}}}, "structure": {"cell": {"a": 8.431}, "sites": [["Ba", "8c", 0.25, 0.25, 0.25], ["Ce", "4a", 0, 0, 0], ["Ru", "4b", 0.5, 0.5, 0.5], ["O", "24e", 0.2638, 0, 0]], "relaxed_in": "r²SCAN", "starting_structure": "a calculated one from the Alexandria database"}, "ground_state": {"method": "r²SCAN", "program": "dft", "energy_above_hull_meV_per_atom": 0, "magnetic_order": "ferromagnetic", "kind_of_order_is_decided_in_this_method": false}, "notes_on_the_results": {"notes": ["At Ru the calculation gives a contact hyperfine field of −35.3 T, counted as positive along the crystal's net spin moment.", "By Löwdin's projections, Ru's d orbitals hold 6.17 electrons, and dxy + dx²−y² − (dxz + dyz)/2 − dz² is −0.43, with z along the axis of Vzz. These counts move charge from anions to cations, so they compare only between sites with like neighbours, and to about 0.03 electron. A positive imbalance makes Vzz more positive, but uneven p orbitals, which aren't counted, often outweigh it.", "The structure's symmetry would allow no gradient at Ru, but the calculated crystal lies slightly off that symmetry, by too little to be shown.", "The remaining notes are on the crystal's structure and ground state.", "The magnetic order is undecided, since the lowest states are too close to rank with confidence.", "A distortion to a lower symmetry strains the crystal by up to 0.8% and shifts atoms by up to 0.02 Å, which is averaged out in the structure that is given.", "The ground state leaves out spin–orbit coupling, which is strong on Ru, and can change or remove the moments, and with them the order and any gap."]}, "run_times": {"this_property": ["r²SCAN single point with electric field gradients, 2 runs (10 atoms, spin-polarised): 40 s (11×11×11 k-mesh) and 2.0 min (14×14×14 k-mesh) on 16 vCPUs (Intel Xeon).", "r²SCAN single point (10 atoms, 676 k-points, spin-polarised): 43 s on 16 vCPUs (Intel Xeon).", "Together these used 54 vCPU-minutes."]}}